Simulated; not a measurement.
{"formula": "Sr2PtAlO6", "space_group": "P-1", "property": "optical response and colour of a metal", "method": {"name": "r²SCAN", "program": "dft", "known_error": "In our tests on 21 metals, its reflectance near 633 nm missed the measured one by 4 percentage points in the median, but by 19 to 28 in copper, TiN and AuAl₂, and in an earlier test by 38 in VN."}, "notes": ["The spectrum is that of independent particles, without local fields or spin–orbit coupling. The free electrons' damping isn't calculated, but taken as 0.1 eV. The transitions between bands are smeared by 0.1 eV, and their lifetimes, which would smooth peaks and dips, are left out.", "A reflectance is a flat surface's at normal incidence, and the colour is that of its mirror reflection in daylight. They and ε are means over polarisations. The film is free-standing and has that mean ε, and the sunlight is AM1.5G. The sphere is far smaller than the wavelength, and a value for a range is a mean over photon energy.", "The lowest plasmon is taken as the first energy at which ε₁ rises through zero with an ε₂ under 2, or under 5 if that zero is sharp. The strongest peak of energy loss can lie far higher.", "The remaining notes are on the crystal's structure and ground state.", "The crystal's structure is within 0.1 Å of space group C2/m."], "values": {"unscreened_plasma_energy_of_free_electrons_eV": 2.31, "polarisation_of_plasmon_and_onset": "none, as they are those of the mean ε", "lowest_plasmon_eV": 1.12, "interband_onset_eV": null, "width_of_clear_window_above_plasmon_eV": 1.94, "reflectance_percent": {"450 nm": 14, "550 nm": 12, "633 nm": 10, "650 nm": 10}, "permittivity_at_633_nm": {"ε1": 3.7, "ε2": 0.6}, "interband_ε2": {"0.5 eV": 1.0, "0.75 eV": 0.4, "1 eV": 0.19, "1.25 eV": 0.17, "1.5 eV": 0.11, "2 eV": 0.52, "3 eV": 0.9, "5 eV": 3.3}, "colour_CIELAB": {"L*": 41, "a*": -1, "b*": -5, "C*": 5}, "sunlight_absorbed_by_an_opaque_piece_percent": 78, "daylight_through_a_10_nm_film_percent": 90, "width_of_hyperbolic_range_eV": 0.0, "absorption_of_a_small_sphere_in_water_um2_per_um3": {"400 to 700 nm": 3.1, "700 to 1350 nm": 5.5}, "mean_interband_ε2_from_800_to_2500_nm": 0.3}, "structure": {"cell": {"a": 5.455, "b": 5.457, "c": 5.458, "alpha": 60.03, "beta": 60.21, "gamma": 60.09}, "sites": [["Sr", "2i", 0.2499, 0.2499, 0.2502], ["Pt", "1a", 0, 0, 0], ["Al", "1h", 0.5, 0.5, 0.5], ["O", "2i", 0.2364, 0.2739, 0.7342], ["O", "2i", 0.2477, 0.7605, 0.7295], ["O", "2i", 0.2812, 0.7479, 0.2295]], "relaxed_in": "r²SCAN", "starting_structure": "a calculated one from the Alexandria database"}, "ground_state": {"method": "r²SCAN", "program": "dft", "energy_above_hull_meV_per_atom": 6, "magnetic_order": "none"}, "notes_on_the_results": {"notes": ["With the transitions between bands, the lowest plasmon lies at 1.12 eV, where the mean ε₁ rises through zero and ε₂, with the free electrons' part, is 0.56.", "Up to 8 eV, the mean ε₂ of the transitions between bands has local peaks of 0.83 at 2.3 eV, 4.7 at 4.4 eV and 5.0 at 6.6 eV. It is already over 1 at 0.3 eV, the lowest energy that is looked at, so no onset is given. But it falls under 1 higher up. Counting only energies below 5 eV, it stays there longest from 0.51 eV, and that stretch ends at 3.05 eV. It stays under 1 from the plasmon up to 3.05 eV, which is a clear window of 1.94 eV.", "Between 0.5 and 5 eV, a small sphere of it in water absorbs with its most prominent peak at 0.87 eV, where its cross-section for each volume is 79 μm² per μm³ and ε is −3.6 + 1.1i for the polarisation that absorbs most. The sphere's plasmon needs ε₁ near −3.5 and a small ε₂.", "The remaining notes are on the crystal's structure and ground state.", "Spin–orbit coupling takes the ground state's density of states at the Fermi level from 0.49 to 0.33 per eV per atom."]}, "run_times": {"this_property": ["r²SCAN single point with independent-particle optics (10 atoms, 8×8×8 k-mesh, 53 empty bands): 25 min on 16 vCPUs (AMD EPYC)."]}}